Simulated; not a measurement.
{"formula": "CaAu2F12", "space_group": "C2", "property": "refractive index and optical absorption", "method": {"name": "r²SCAN+rVV10 by independent particles, moved to HSE06's gap, without excitons, local fields, phonons or spin–orbit coupling", "program": "dft", "known_error": "In our tests on 54 crystals with direct gaps over 1.2 eV, it missed the refractive index measured below the gap by 3% on average, while Abbe numbers were about a quarter too high, and absorption near the edge was often only half the measured."}, "notes": ["Local fields would lower the index and the absorption most for light polarised perpendicular to its layers. In our tests on four layered semiconductors, that index less the one within the layers was 0.2 to 0.6 too high, so a large birefringence may be half the real one, and a small one many times too small or of the wrong sign. If p, d or f levels of Au form a band edge, spin–orbit coupling mixes them, which can brighten a weak or forbidden transition, though not one that parity forbids, and can shrink the spread between polarisations.", "If this gap lies between the filled and the empty d levels of Au, excitations within that shell can absorb light far below it.", "The onsets share the error of HSE06's gap. In our one test on a compound with trivalent Cu, Ag or Au, the mixed-valent AgO, HSE06's gap was a few tenths of an eV narrower than the measured one, though it often overstates other metals' gaps between d levels.", "Coordinates of k are in the reciprocal axes of the conventional cell.", "The remaining notes are on the crystal's structure and ground state.", "In our tests on compounds of Rh, Ir, Pd, Pt or Au with oxygen or a halogen, the gap in r²SCAN+rVV10 was typically 30 to 50% narrower than HSE06's, which may itself be too wide."], "values": {"refractive_index_at_long_wavelengths": 1.74, "electronic_permittivity": 3.02, "refractive_index_at_589_nm": 1.78, "birefringence_at_long_wavelengths": 0.004, "birefringence_at_589_nm": 0.006, "abbe_number": 26, "onset_of_direct_absorption_at_1_per_μm_eV": 4.25, "onset_above_band_gap_eV": 0.11, "onset_of_direct_absorption_at_10_per_μm_eV": 4.6, "direct_absorption_at_589_nm_per_μm": 0, "efficiency_of_an_ideal_solar_cell_0.5_μm_thick_by_direct_absorption_percent": 0.0}, "structure": {"cell": {"a": 5.104, "b": 8.717, "c": 9.591, "beta": 100.35}, "sites": [["Ca", "2a", 0, 0, 0], ["Au", "4c", 0.0849, 0.6629, 0.2642], ["F", "4c", 0.0921, 0.5033, 0.8614], ["F", "4c", 0.1221, 0.8126, 0.8616], ["F", "4c", 0.146, 0.1734, 0.8567], ["F", "4c", 0.1865, 0.6542, 0.6277], ["F", "4c", 0.2171, 0.0135, 0.6218], ["F", "4c", 0.2414, 0.32, 0.6213]], "relaxed_in": "r²SCAN+rVV10", "starting_structure": "a guess, made by putting other elements into another crystal's structure, and relaxing or resizing it with learned potentials"}, "ground_state": {"method": "r²SCAN+rVV10", "program": "dft", "energy_above_hull_meV_per_atom": 0, "magnetic_order": "none"}, "notes_on_the_results": {"notes": ["Every transition is moved up by 1.67 eV, which makes the least direct gap 4.15 eV, as in HSE06. That is also its band gap, to within 0.02 eV.", "The transition across r²SCAN+rVV10's least direct gap, at the zone-boundary point k = (0, 1, 0), is forbidden or nearly so: its Kane energy 2|p|²/m is under 0.01 eV. The first transition at that point whose mean Kane energy is 1 eV or more lies 2.55 eV higher.", "Some polarisation reaches 1 per μm at 4.21 eV, and at 4.34 eV all of them do, a spread of 0.12 eV. The first polarisation lies at 11° from c and the last along b, 90° apart.", "Up to 11 eV, the mean ε₂, smoothed, has peaks of 1.2 at 4.7 eV, 0.88 at 5.5 eV, 4.7 at 6.7 eV and 15 at 7.6 eV.", "In hindsight, the test on AgO probably shows no error of HSE06's.", "The remaining notes are on the crystal's structure and ground state.", "The crystal's relaxation began in space group P1 with 15 atoms in the primitive cell, and ended within 0.03 Å of the higher symmetry of space group C2.", "An estimate puts this formula's other structure higher. It rests on a stored DFT result in the DFT code's r²SCAN, shifted by a fit to the scale of the DFT code's r²SCAN+rVV10. Only the shift depends on a structure that a learned potential relaxed."]}, "run_times": {"this_property": ["HSE06 single point with band energies (15 atoms, 60 k-points, bands at 7 k-points): 59 s on 16 vCPUs (AMD EPYC).", "r²SCAN+rVV10 single point with independent-particle optics, 2 runs (15 atoms, 96 k-points): 22 s (1 k-point for the optics, 27 empty bands) and 2.8 min (51 empty bands) on 16 vCPUs (AMD EPYC).", "Together these used 67 vCPU-minutes."]}}